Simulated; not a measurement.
{"formula": "BaZn2Ge2", "space_group": "I4/mmm", "property": "relaxed structure and formation energy", "method": {"name": "r²SCAN", "program": "dft", "known_error": "On alloys and other crystals with few anions or none in our tests, it missed measured formation enthalpies by 0.05 eV per atom and volumes by 1.5% on average. Its competing phases and elements may have used any of our builds. Put on one zero, their energies agreed within 0.13 meV per atom in nine of ten, but about one magnetic run in fifty ended in another state."}, "notes": ["A learned potential took the relaxation's first steps, and DFT finished it. No distortion of lower symmetry was looked for, except any that an order of spins or orbitals brings, so the crystal may be unstable against one.", "The hull is built from a list of measured and predicted phases of these elements, in the same method. Most of those were relaxed by a learned potential and then loosely by DFT, which in a few left the potential's cell as it was.", "The states at the Fermi level are averaged over about 0.1 eV.", "The formation energy is relative to bcc Ba, hcp Zn and diamond Ge."], "values": {"formation_energy_eV_per_atom": -0.362, "energy_above_hull_meV_per_atom": 84, "cohesive_energy_eV_per_atom": 2.91, "band_gap_eV": 0.0, "states_at_fermi_level_per_eV_per_atom": 0.31, "unenhanced_sommerfeld_coefficient_mJ_per_K2_per_mol_of_atoms": 0.72, "density_g_per_cm3": 6.29, "volume_Å3_per_atom": 21.84, "magnetic_order": "none", "dimensions_of_bonding": 3, "is_polar": false, "nearest_neighbours_Å": {"Zn–Zn": 2.58, "Zn–Ge": 2.65, "Ba–Zn": 3.45}, "neighbours": {"Ba": "8 Zn at 3.45 Å and 8 Ge at 3.50 Å", "Zn": "1 Zn at 2.58 Å, 4 Ge at 2.65 Å and 4 Ba at 3.45 Å", "Ge": "4 Zn at 2.65 Å, 4 Ge at 3.20 Å and 4 Ba at 3.50 Å"}, "lowest_mixture_of_other_formulas": [{"formula": "BaGe2", "space_group": "Pnma", "share_of_atoms": 0.508, "formation_energy_eV_per_atom": -0.631, "structure_is_from": "the Materials Project"}, {"formula": "BaZn13", "space_group": "Fm-3c", "share_of_atoms": 0.431, "formation_energy_eV_per_atom": -0.216, "structure_is_from": "the Materials Project"}, {"formula": "Ge", "share_of_atoms": 0.061}], "energy_above_that_mixture_meV_per_atom": 52}, "structure": {"cell": {"a": 4.521, "c": 10.686}, "sites": [["Ba", "2a", 0, 0, 0], ["Zn", "4e", 0, 0, 0.3791], ["Ge", "4d", 0, 0.5, 0.25]], "relaxed_in": "r²SCAN", "before_relaxation": {"source": "a calculated one from the Alexandria database", "space_group": "I4/mmm", "cell": {"a": 4.532, "c": 10.957}, "sites": [["Ba", "2a", 0, 0, 0], ["Zn", "4e", 0, 0, 0.3816], ["Ge", "4d", 0, 0.5, 0.25]]}}, "notes_on_the_results": {"notes": ["The crystal lies 84 meV per atom above another structure of this formula, one from the Materials Project in space group I4/mmm too but with its atoms arranged differently. That structure has a formation energy of −0.446 eV per atom and 21.6 Å³ per atom, and is listed with 5 atoms in its primitive cell. On its own mesh of k-points, that structure's gap is zero in r²SCAN.", "By learned potentials' estimate, a mixture with Ba₄Zn₃Ge₂₀ (structure by analogy, space group Ama2), which is large and not calculated here, lies about 4 meV per atom below the lowest calculated mixture of competing phases. The estimate rests on a structure that a learned potential relaxed, and DFT didn't.", "No lower state came from starting with parallel spins."]}, "run_times": {"relaxation_and_ground_state": ["The learned potential PET-MAD, first guess at the structure, which DFT may not use (5 atoms): 12 s on 4 vCPUs (AMD EPYC).", "r²SCAN single point, 5 runs (5 atoms): from 5 s (75 k-points, spin-polarised) to 10 s (288 k-points, light settings) on 4 vCPUs, summing to 38 s.", "r²SCAN relaxation (5 atoms, 400 k-points, 5 steps): 11 s on 4 vCPUs (Intel Xeon).", "r²SCAN single point with band energies (5 atoms, 400 k-points, bands at 184 k-points): 11 s on 4 vCPUs (AMD EPYC).", "Together these used 4.8 vCPU-minutes."]}}